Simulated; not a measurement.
{"formula": "Cs2NpBr5Cl", "space_group": "I4mm", "property": "Mössbauer parameters", "of": {"nucleus": "237Np"}, "method": {"name": "r²SCAN", "program": "dft", "known_error": "In our tests its isomer shifts missed 6 measured ones by 6 mm/s on average, of a range of 92."}, "notes": ["The parameters are for atoms at rest. They are calculated with harder PAW data than usual. Velocities are for the γ ray of 59.54 keV. They are calculated without the U, on the structure and in the magnetic order that r²SCAN+U gave. The coupling is eQVzz, for the ground level's tabulated quadrupole moment Q of +3886 mb (Stone, IAEA, INDC(NDS)-0833, 2021).", "The isomer shift is against NpAl₂, from the density at the nucleus by a straight line that is fitted to the measured shifts of 6 sites. So few sites, of which only one is in a metal, make the known error itself unsure. The one of Np(VI) was missed by 16 mm/s when it was left out of the fit. We haven't compared this nucleus's calculated couplings with measured ones.", "Spin–orbit coupling is left out, which can move the gradients at and beside Np. In our tests it moved some heavy elements' by next to nothing, and Bi's in Bi₂Se₃ by over half.", "The gradients are those of the magnetic state, whose order, uneven filling of the orbitals or slight distortion can give a site a gradient or an asymmetry that the structure's symmetry forbids.", "The remaining notes are on the crystal's structure and ground state.", "The ground state's moments on neptunium are the spins alone, without the orbital moments that spin–orbit coupling brings. The real moments on neptunium, and their order, may be quite different, or they may vanish.", "With spin–orbit coupling a gap in r²SCAN+U is usually too narrow, so it needn't be nearer the real one than the gap without.", "r²SCAN+U can choose the wrong magnetic order, or give one to a crystal that really has none."], "caution": "The crystal's structure or ground state is in some doubt; see the notes after the results.", "values": {"sites": {"Np": {"isomer_shift_mm_per_s": -3, "quadrupole_coupling_mm_per_s": null}}}, "structure": {"cell": {"a": 7.887, "c": 11.076}, "sites": [["Cs", "4b", 0, 0.5, 0], ["Np", "2a", 0, 0, 0.2484], ["Br", "2a", 0, 0, 0.4985], ["Br", "8c", 0.2485, 0.2485, 0.2503], ["Cl", "2a", 0, 0, 0.014]], "relaxed_in": "r²SCAN+U (U = 1 eV on Np)", "starting_structure": "a calculated one from the Alexandria database"}, "ground_state": {"method": "r²SCAN+U", "program": "dft", "energy_above_hull_meV_per_atom": 2, "magnetic_order": "antiferromagnetic", "kind_of_order_is_decided_in_this_method": false}, "notes_on_the_results": {"notes": ["At Np the calculation gives a quadrupole coupling eQVzz of −12.90 mm/s, from Vzz = −6.60 along c (along its bonds to Br and Cl) and η = 0.00, with Vzz in 10²¹ V/m².", "No quadrupole coupling is given as a value, since the f shell may be partly filled, and this calculation can't be relied on for which of its orbitals are filled.", "No hyperfine field is given, since at Np it usually comes mostly from the 5f electrons' orbital moment, which needs spin–orbit coupling.", "The remaining notes are on the crystal's structure and ground state.", "The magnetic order is undecided, since the lowest states are too close to rank with confidence. The spins lie 7.9 Å or more apart and hardly couple, so they would be paramagnetic at all but the lowest temperatures.", "The gap depends on the order: in r²SCAN+U and on the same k-points, another state, with a net moment of 3.0 μB per formula unit, has a gap that is 0.14 eV narrower.", "The electrons with a U may settle in several states, and this is the lowest that a search found in this cell."]}, "run_times": {"this_property": ["r²SCAN single point (18 atoms, 16 k-points, spin-polarised): 1.9 min on 4 vCPUs (Intel Xeon).", "r²SCAN single point (18 atoms, 72 k-points, spin-polarised): 88 s on 16 vCPUs (Intel Xeon).", "r²SCAN single point with electric field gradients (18 atoms, 72 k-points, spin-polarised, 800 eV cutoff): 4.5 min on 16 vCPUs (Intel Xeon).", "Together these used 1.7 vCPU-hours."]}}